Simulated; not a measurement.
{"formula": "Ba2AlSbO6", "space_group": "Fm-3m", "property": "lattice thermal conductivity", "of": {"temperature_K": 300}, "method": {"name": "the phonons' Boltzmann equation with three-phonon, four-phonon and isotope scattering, and wave-like tunnelling between branches, on forces from r²SCAN", "program": "The DFT code, phono3py 4.13 and FourPhonon 1.3, with our own scripts for the force constants", "known_error": "In our test of r²SCAN near 300 K on 44 crystals that are bonded in three dimensions, it lay typically 13% above single crystals' measured values and 50% above polycrystals', and one in ten was off by a factor of 2."}, "notes": ["The crystal is taken as perfectly ordered, and any mixing of its elements on one kind of site, as in a solid solution, would usually lower the conductivity, and greatly if their masses differ widely.", "The conductivity is a mean over directions, for the perfect lattice as it is at 0 K, whether or not that survives to this temperature.", "The force constants were fitted to the forces in 52 randomly displaced supercells, with Born charges found by perturbation theory with r²SCAN.", "The strongest bonds set the cubic forces' share, which says little of a loosely held atom.", "The carriers' medians are weighted by the heat that each mode carries, and that of the free path needn't be the product of the other two. These medians follow whichever modes still carry the heat, so more scattering can raise them.", "Branches are counted from the lowest at each wavevector.", "The phonons' mesh has 729 wavevectors, and a listed mode's share of the heat is that of all its equivalent wavevectors together. The modes nearest Γ also stand for the longer waves that the mesh misses, so their shares, and those of the lowest frequencies, depend on the mesh.", "Tunnelling between branches is in the conductivity, and is left out of the shares of the heat and of the medians.", "Wavevectors q are in the reciprocal axes of the conventional cell.", "The values leave out spin–orbit coupling.", "The remaining notes are on the crystal's structure and ground state.", "The gap in r²SCAN is typically 20 to 30% too narrow, by our tests."], "values": {"conductivity_W_per_m_K": 9.4, "isotopically_pure_conductivity_W_per_m_K": 9.4, "conductivity_in_100_nm_grains_W_per_m_K": 5.7, "frequency_below_which_heat_is_carried_in_100_nm_grains_cm-1": {"50%": 97, "90%": 341}, "percent_of_heat_by_the_lowest_three_branches_in_100_nm_grains": 64, "lattice_thermal_diffusivity_mm2_per_s": 3.6, "isochoric_heat_capacity_MJ_per_m3_K": 2.61, "heat_carriers": {"median_free_path_nm": 60, "median_speed_km_per_s": 3.7, "median_lifetime_ps": 12, "percent_of_heat_capacity_that_carries_half_the_heat": 0.62}, "frequency_below_which_heat_is_carried_cm-1": {"50%": 77, "90%": 278}, "percent_of_heat_by_frequency_cm-1": {"0 to 50": 19, "50 to 100": 52, "100 to 150": 10, "150 to 200": 3, "200 to 250": 4, "250 to 300": 4, "300 to 350": 2, "350 to 400": 2, "over 400": 3}, "percent_of_heat_by_branch": {"1": 21, "2": 29, "3": 28, "4": 1, "5": 1, "6": 2, "7 to 30": 18}, "modes_that_carry_the_most_heat": [{"branch": 3, "at": "q = (1/9, 1/9, 1/9)", "equivalent_wavevectors": 8, "frequency_cm-1": 57, "speed_km_per_s": 6.8, "lifetime_ps": 40, "percent_of_heat": 13.3}, {"branch": 1, "at": "q = (2/9, 0, 0)", "equivalent_wavevectors": 6, "frequency_cm-1": 42, "speed_km_per_s": 4.3, "lifetime_ps": 75, "percent_of_heat": 7.0}, {"branch": 2, "at": "q = (2/9, 0, 0)", "equivalent_wavevectors": 6, "frequency_cm-1": 42, "speed_km_per_s": 4.3, "lifetime_ps": 75, "percent_of_heat": 7.0}, {"branch": 2, "at": "q = (2/9, 2/9, 0)", "equivalent_wavevectors": 12, "frequency_cm-1": 58, "speed_km_per_s": 4.0, "lifetime_ps": 44, "percent_of_heat": 6.0}, {"branch": 3, "at": "q = (1/3, 1/9, 1/9)", "equivalent_wavevectors": 24, "frequency_cm-1": 97, "speed_km_per_s": 5.5, "lifetime_ps": 10, "percent_of_heat": 4.8}, {"branch": 3, "at": "q = (2/9, 2/9, 0)", "equivalent_wavevectors": 12, "frequency_cm-1": 87, "speed_km_per_s": 5.9, "lifetime_ps": 15, "percent_of_heat": 4.2}, {"branch": 2, "at": "q = (1/3, 1/9, 1/9)", "equivalent_wavevectors": 24, "frequency_cm-1": 63, "speed_km_per_s": 3.7, "lifetime_ps": 19, "percent_of_heat": 4.1}, {"branch": 2, "at": "q = (1/9, 1/9, 1/9)", "equivalent_wavevectors": 8, "frequency_cm-1": 29, "speed_km_per_s": 3.5, "lifetime_ps": 24, "percent_of_heat": 2.2}], "heat_capacity_weighted_anharmonic_linewidth_percent_of_frequency": 2.0, "cubic_forces_at_classical_thermal_displacements_percent_of_harmonic": 14, "four_phonon_percent_of_heat_carrying_phonons_scattering": 5, "tunnelling_percent_of_conductivity": 5}, "structure": {"cell": {"a": 7.971}, "sites": [["Ba", "8c", 0.25, 0.25, 0.25], ["Al", "4a", 0, 0, 0], ["Sb", "4b", 0.5, 0.5, 0.5], ["O", "24e", 0.2477, 0, 0]], "relaxed_in": "r²SCAN", "starting_structure": "a calculated one from the Alexandria database"}, "ground_state": {"method": "r²SCAN", "program": "dft", "energy_above_hull_meV_per_atom": 14, "magnetic_order": "none"}, "notes_on_the_results": {"notes": ["The conductivity would be 5% higher without four-phonon scattering, and unchanged in the relaxation-time approximation.", "Our own correction for the longest sound waves, which phono3py's mesh samples poorly, gives 16% of the conductivity.", "The grains' walls are taken to scatter every phonon. The conductivity in grains includes 0.45 W/(m K) of tunnelling, which was calculated again with the walls' scattering added to the modes' widths.", "Tunnelling isn't calculated again for the mean values without four-phonon scattering and with one isotope of each element, but is held at 0.47 W/(m K).", "By the fitted force constants, the lowest optical mode at Γ is 143 cm⁻¹, with 100% of its kinetic energy on Ba; and the lowest mode of the waves that double the cell, at L, is 101 cm⁻¹, moving the atoms mostly across the wavevector, with 69% of its kinetic energy on Ba, 21% on Sb and 10% on O. A mode can be low because its atoms are heavy, so these shares needn't show which atom is held most loosely.", "A separate calculation of its harmonic spectrum, by frozen waves, found no imaginary mode at its own wavevectors.", "The remaining notes are on the crystal's structure and ground state.", "Another structure of this formula, one from our own calculations in space group R-3m, lies 9 meV per atom below the crystal."]}, "run_times": {"this_property": ["Drawing of randomly displaced supercells: 1 s on 4 vCPUs (AMD EPYC).", "r²SCAN single point, 40 runs: from 10 s (30 atoms, 12 k-points) to 29 s (50 atoms, 2×2×2 k-mesh) on 4 vCPUs (AMD EPYC), summing to 12 min.", "r²SCAN single point, 16 runs (50 atoms): from 8 s to 10 s (both of those: 9 k-points) on 16 vCPUs (AMD EPYC), summing to 2.4 min.", "r²SCAN DFPT permittivity and Born charges with their ground state (10 atoms, 5×5×5 k-mesh, further k-points of its own for the field's response): 24 s on 4 vCPUs (AMD EPYC).", "phono3py and FourPhonon, phonon Boltzmann transport with three-phonon scattering and randomly sampled four-phonon processes, after a fit of force constants to given forces (10 atoms, 729 three-phonon q-points): 59 s on 16 vCPUs (AMD EPYC).", "Together these used 1.7 vCPU-hours."]}}